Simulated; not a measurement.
{"title": "HCl breaking the Si–Si dimer bond of (*Si)₂(*SiCl)SiCl, on Si(100)-(2×1), with one Cl on each dimer atom (doped with P)", "sort": "cleavage of a dimer bond", "process": "chemical etching, by neutral molecules or atoms in a vacuum, with no ions, light or solvent", "equation": "(*Si)₂(*SiCl)SiCl + HCl(g) → (*Si)₂SiCl₂ + *SiHCl", "notation": "A star marks an atom that is bound to the rest of the solid, a dot a dangling bond, and (g) one molecule or atom in the gas.", "surface": "Si(100)-(2×1), with one Cl on each dimer atom. P took the place of one Si atom below the surface, two bonds from the reacting atom. The cell is neutral.", "molecules": ["HCl, hydrogen chloride"], "series": [{"series": "A molecule breaks one of a surface atom's bonds (the proton's relay: none; the surface: Si(100)-(2×1), with one Cl on each dimer atom; the site: 1; the bond: to *SiCl (a dimer bond); the atom's end groups: Cl; the atom's bonds to the solid: 3; the dopant: P)", "what_changes": "the etchant", "here": "HCl"}, {"series": "A molecule breaks one of a surface atom's bonds (the etchant: HCl; the proton's relay: none; the surface: Si(100)-(2×1), with one Cl on each dimer atom; the site: 1; the atom's end groups: Cl; the atom's bonds to the solid: 3; the dopant: P; the kind of bond: one to the solid)", "what_changes": "the bond", "here": "to *SiCl (a dimer bond)"}, {"series": "A molecule breaks one of a surface atom's bonds (the etchant: HCl; the proton's relay: none; the surface: Si(100)-(2×1), with one Cl on each dimer atom; the site: 1; the bond: to *SiCl (a dimer bond); the atom's end groups: Cl; the atom's bonds to the solid: 3)", "what_changes": "the dopant", "here": "P"}, {"series": "A molecule breaks one of a surface atom's bonds (the etchant: HX; the proton's relay: none; the surface: Si(100)-(2×1), with one X on each dimer atom; the site: 1; the bond: to *SiX (a dimer bond); the atom's end groups: X; the atom's bonds to the solid: 3; the dopant: P)", "what_changes": "the halogen X", "here": "Cl"}], "method": {"slab": "The slab was cut from the bulk crystal, with 7 atomic layers and an H-capped back. The lowest 2 layers and their H are held. For this record DFT relaxed all but the 32 held atoms of the slab's 80 (Si₅₅PH₁₆Cl₈), in a periodic cell of 10.87 by 10.87 Å at 90° (1.18 nm²) that is 27.5 Å high. The cell's sides and the held atoms' places were set beforehand, with our DFT code, another plane-wave PAW code.", "dft": "Plane-wave PAW DFT in VASP 6.6.1, with a cutoff of 500 eV, a 2×2 mesh of k-points shifted from Γ by 0.5 and 0.5 of a step, Gaussian smearing of 0.01 eV and a dipole correction. Each gas is one molecule in a box, at the same cutoff. The PAW datasets are VASP's Cl_h, H_GW, P_h and Si, whose projectors are applied in real space on slabs. Structures were converged on r²SCAN+rVV10's own forces, to 0.03 eV/Å unless a doubt says otherwise, by our optimiser, in which a learned potential only chooses the next point. A few later relaxations took BFGS steps instead. Each energy is then a single point from a fresh start, with its total moment held at a whole number. Where a closed shell on a slab had orbitals that polarise easily, or a narrow gap, a start with opposed moments was tried too, and a triplet if that won, if the gap was narrow or, in r²SCAN+rVV10, if one atom had filled and empty levels close together. A molecule with a small gap was tried at other total moments. Other methods began from r²SCAN+rVV10's moments, and on a slab kept an open shell's total. The lowest state is given, and that search can miss a lower one. The values in HSE06-D3(BJ), rev-vdW-DF2 and RPBE are such single points on r²SCAN+rVV10's structures, and not those methods' own minima or saddles. RPBE has no dispersion term, so can put a state that dispersion binds, as it does a large adsorbed molecule, far too high. Short launches in RPBE start each run, seed its spins, and print the charges of r²SCAN+rVV10's orbitals, which they then hold still. Their energies and forces, of which VASP can warn, aren't used. HSE06's exact exchange is on VASP's coarser grid (PRECFOCK = Fast), which by an estimate puts about 1% of such cases off by 0.02 to 0.05 eV, or over 10% of a small value.", "search": "Paths were searched with the potential PET-MAD (PET-MAD-S 1.6, learned from r²SCAN without spin), with D3(BJ) added. From 1 choice of reacting atoms it relaxed 96 poses with the bonds half made, tried to climb from 3 of them to saddles, and drove the bonds from 26 other starts, and found 6 paths, repeats included. 3 of the lowest paths were then tried in DFT. The record gives one that runs downhill from the gas if there is one, and otherwise the lowest, preferring those without side reactions. Each saddle has a negative curvature in DFT, and was followed down on both sides. A lower path, or another reaction altogether, may exist. Any barrier between the gas and the path's start wasn't searched for in DFT. Beside those counts, a second search from 22 new starts, with another learned potential, offered DFT two further paths. The path that is given came from it. The lowest product was also sought by a second search, from new starts.", "zero_point_terms": "They are harmonic, from the vibrations of 10 atoms at and around the reacting bonds, with all the others held. DFT's are from central differences of 0.03 Å, which soften the turning of an X–H, so that a free H₂'s or HF's reads up to about 200i cm⁻¹. "}, "known_errors": ["Where 17 saddles from the same search were set against experiments, mostly for small molecules on silicon and metals, r²SCAN+rVV10's energy from the gas was off by 0.38 eV on average (70% of their mean size), and too low in 16. Against seven measured activation energies of eliminations from silanes, halodisilanes and germanes in the gas, r²SCAN+rVV10 with zero-point terms was off by 0.18 eV on average (8%), and missed our mark on the changes between like reactions (0.28 eV off, or about 100% of their mean size). On those molecules ωB97M-V (7%) and CCSD(T) (5%) met our marks. The highest step of one atom's removal didn't predict the measured activation energies of eight whole etches of Si and SiO₂, and missed our mark. Three of those, all by halogens or their atoms, had a stage for which no path to a stable product was found, and the other five were off by 0.8 eV on average (about 80%). These checks, and any counts of repeated searches, are from calculations in our DFT code, another code. The quickest 26 of 28 steps that were searched afresh in both codes had the same sort of outcome, though in one a search found only a part of the path. Their r²SCAN+rVV10 barriers and other energies differed by a mean 0.018 eV (under 2%), and by at most 0.05 eV but for two reaction energies (0.13 and 0.28 eV), whose searches probably found different products. The other 2 weren't compared.", "In a random 44 steps with a whole barrier, a harder search from another seed moved that by a mean 0.04 eV (3%), and lowered no highest saddle by over 0.05 eV, but in two it found only a barrier 0.3 or 0.5 eV (5 or 48%) higher. Of eight with a partial or stray path, it lowered one by 1.05 eV (75% of those barriers' mean). Of 11 with no barrier, it gave a saddle in one. ", "Energies are electronic ones, extrapolated to no smearing, with no zero-point, thermal or entropy terms and no spin–orbit coupling. They hold for this slab and coverage, and the slab's size wasn't varied for this case.", "One dopant atom in so small a slab is very heavy doping (about 2% of its Si atoms), with no depletion layer. Where its carrier leaves the band for the reacting site, the k-mesh is coarse: in our DFT code a finer one lowered two such barriers on B-doped Si by 0.09 eV (6%). "], "doubts": ["Some of these results are doubtful; see the notes after them."], "reacting_bonds": {"mechanism_searched": "The reacting Si atom gains Cl, and the Si atom from which it parts gains H.", "site_and_mechanism": "directly", "bonds_to_form": ["Si49–Cl81", "Si52–H82"], "bonds_to_break": ["Cl81–H82", "Si49–Si52"]}, "outcome": "One saddle was found on the path.", "values": [{"quantity": "barrier", "definition": "The energy of the saddle less that of the path's start.", "eV": {"r²SCAN+rVV10": 1.67, "HSE06-D3(BJ)": 1.91, "rev-vdW-DF2": 1.51, "RPBE": 2.24}, "agreement": "The slab's 3 methods with dispersion span 0.40 eV, or 24% of r²SCAN+rVV10's value.", "zero_point_term_to_add_eV": {"r²SCAN+rVV10": -0.05}}, {"quantity": "saddle's energy from the gas", "definition": "The energy of the saddle less that of the reactants apart. It's negative where the saddle lies below the gas's level.", "eV": {"r²SCAN+rVV10": 1.51, "HSE06-D3(BJ)": 1.75, "rev-vdW-DF2": 1.37, "RPBE": 2.27}, "agreement": "The slab's 3 methods with dispersion agree on the sign, and span 0.38 eV, or 25% of r²SCAN+rVV10's value. RPBE, without dispersion, has the same sign as r²SCAN+rVV10.", "zero_point_term_to_add_eV": {"r²SCAN+rVV10": -0.04}}, {"quantity": "reverse barrier", "definition": "The energy of the saddle less that of the path's end.", "eV": {"r²SCAN+rVV10": 1.54, "HSE06-D3(BJ)": 1.72, "rev-vdW-DF2": 1.38, "RPBE": 1.39}, "agreement": "The slab's 3 methods with dispersion span 0.34 eV, or 22% of r²SCAN+rVV10's value.", "zero_point_term_to_add_eV": {"r²SCAN+rVV10": -0.1}}, {"quantity": "largest rise", "definition": "Each method's own largest rise from one state to a later one, between the reactants and the products, among the states that it calculated. In r²SCAN+rVV10 it's from the path's start to the saddle.", "eV": {"r²SCAN+rVV10": 1.67, "HSE06-D3(BJ)": 1.91, "rev-vdW-DF2": 1.51, "RPBE": 2.27}, "agreement": "The slab's 3 methods with dispersion span 0.40 eV, or 24% of r²SCAN+rVV10's value.", "zero_point_term_to_add_eV": {"r²SCAN+rVV10": -0.05}}, {"quantity": "adsorption energy", "definition": "The energy of the path's start less that of the reactants apart. It's negative where the gas binds, before it reacts. Only places near the reacting sites were searched.", "eV": {"r²SCAN+rVV10": -0.15, "HSE06-D3(BJ)": -0.16, "rev-vdW-DF2": -0.14, "RPBE": 0.04}, "agreement": "The slab's 3 methods with dispersion agree on the sign, and span 0.02 eV, or 13% of r²SCAN+rVV10's value. RPBE, without dispersion, has the opposite sign to r²SCAN+rVV10.", "zero_point_term_to_add_eV": {"r²SCAN+rVV10": 0.01}}, {"quantity": "reaction energy", "definition": "The energy of the path's end less that of the reactants apart. It's negative where the step releases energy. The product is the minimum in which this path ends, and may not be the lowest.", "eV": {"r²SCAN+rVV10": -0.02, "HSE06-D3(BJ)": 0.02, "rev-vdW-DF2": -0.01, "RPBE": 0.88}, "agreement": "The slab's 3 methods with dispersion lie on both sides of zero, and span 0.04 eV.", "zero_point_term_to_add_eV": {"r²SCAN+rVV10": 0.06}}, {"quantity": "reaction energy to the lowest product found", "definition": "The same equation's energy, to the lowest product found, which was built from another form of it by exchanging the places of unlike groups on one or two atoms, and relaxed by DFT. No path to that product was calculated. This case's series take this value. Its route or site: directly. In it Si49 is bonded to Cl73, Cl81, Si48 and Si41; Si52 is bonded to H82, Cl76, Si43 and Si44; Cl81 is bonded to Si49; H82 is bonded to Si52.", "eV": {"r²SCAN+rVV10": -0.25, "HSE06-D3(BJ)": -0.22, "rev-vdW-DF2": -0.2, "RPBE": 0.78}, "agreement": "The slab's 3 methods with dispersion agree on the sign, and span 0.05 eV, or 20% of r²SCAN+rVV10's value. RPBE, without dispersion, has the opposite sign to r²SCAN+rVV10."}], "rate_constants": {"about": "log₁₀ of rates in s⁻¹ over one saddle at one site, by harmonic transition-state theory. Each takes its method's energies, and r²SCAN+rVV10's quantum vibrations of the atoms that the zero-point terms cover, with those under 50 cm⁻¹ raised to that. The spread is that of the methods with dispersion. It isn't the whole error, since tunnelling, other paths, anharmonic motion and the other atoms' entropy are left out. None is given where a barrier is too low for the theory, or from a molecule that the method binds by under 3kT. They haven't been checked against measurements, and aren't rates of growth or etching.", "tables": [{"of": "From the gas over the saddle. It's for a free site and an ideal gas at 1 Torr, and holds while adsorbed molecules mostly desorb again. None is given where they would mostly fill the site.", "rates": [{"celsius": 25, "log10_per_second": {"r²SCAN+rVV10": -22.1, "HSE06-D3(BJ)": -26.1, "rev-vdW-DF2": -19.7, "RPBE": -35.0}, "spread_in_decades": 6.4}, {"celsius": 250, "log10_per_second": {"r²SCAN+rVV10": -11.4, "HSE06-D3(BJ)": -13.6, "rev-vdW-DF2": -10.0, "RPBE": -18.7}, "spread_in_decades": 3.6}, {"celsius": 600, "log10_per_second": {"r²SCAN+rVV10": -5.5, "HSE06-D3(BJ)": -6.9, "rev-vdW-DF2": -4.7, "RPBE": -9.9}, "spread_in_decades": 2.2}]}, {"of": "From the path's start over the saddle. The molecule can desorb instead, so this doesn't rank gases by how readily they react.", "rates": [{"celsius": 25, "log10_per_second": {"r²SCAN+rVV10": -16.3, "HSE06-D3(BJ)": -20.4, "rev-vdW-DF2": -13.7, "RPBE": null}, "spread_in_decades": 6.7}, {"celsius": 250, "log10_per_second": {"r²SCAN+rVV10": -4.8, "HSE06-D3(BJ)": -7.1, "rev-vdW-DF2": null, "RPBE": null}}]}, {"of": "Backwards from the path's end over the saddle.", "rates": [{"celsius": 25, "log10_per_second": {"r²SCAN+rVV10": -11.4, "HSE06-D3(BJ)": -14.5, "rev-vdW-DF2": -8.7, "RPBE": -8.9}, "spread_in_decades": 5.8}, {"celsius": 250, "log10_per_second": {"r²SCAN+rVV10": -0.7, "HSE06-D3(BJ)": -2.5, "rev-vdW-DF2": 0.8, "RPBE": 0.7}, "spread_in_decades": 3.3}, {"celsius": 600, "log10_per_second": {"r²SCAN+rVV10": 5.0, "HSE06-D3(BJ)": 4.0, "rev-vdW-DF2": 5.9, "RPBE": 5.9}, "spread_in_decades": 1.9}]}]}, "notes": ["HSE06-D3(BJ)'s values, and any that build on them, are less sure for the surface before the step, the path's start, the saddle and the path's end, where r²SCAN+rVV10's gap is under 0.3 eV, since exact exchange on so few k-points can open a false gap."], "states": {"about": "All of these are r²SCAN+rVV10's, unless a key names another method. An atom's number is its place in the cell, and a bonded neighbour is any atom within about 1.3 times the sum of the covalent radii, which at a saddle can be a mere contact. Energies count from the surface before the step, with any arriving gas far away. An imaginary wavenumber is from DFT's curvature along a direction that the optimiser's model gave, so its size is roughly a lower limit. Stiff vibrations are the harmonic ones above 1300 cm⁻¹, of the atoms around the reacting bonds alone. An atom's moment is that within its Voronoi cell. A slab's gap and edges are those of the whole thin slab at its k-points, surface states and underside included, so they aren't the material's own. Those points omit Γ, so they can overstate even the slab's gap, and serve only to compare states. Where a molecule has no bound empty level, its LUMO is a state of its box. The dipole is the whole cell's, and is positive where its positive end is on top. Bader's charges are left out where their basins were doubtful, and on a slab with covalent bonds between like atoms, where their signs can mislead. Hirshfeld's are on another scale, and are usually several times smaller. ", "in_order": [{"state": "the surface before the step", "is": "a minimum", "lengths_Å": {"Si49–Si52": 2.4}, "bonded_neighbours_Å": {"Si49": "Cl73 2.06, Si48 2.34, Si41 2.36, Si52 2.40", "Si52": "Cl76 2.06, Si43 2.34, Si44 2.36, Si49 2.40"}, "hirshfeld_charges_e": {"Si49": 0.09, "Si52": 0.09}, "moments_muB": {"cell": 1.0}, "gap_eV": {"r²SCAN+rVV10": 0.0, "HSE06-D3(BJ)": 0.0}, "dipole_e_Å": -0.63}, {"state": "the arriving gas", "is": "a molecule of HCl", "lengths_Å": {"Cl81–H82": 1.28}, "stiff_vibrations_per_cm": [2979], "bonded_neighbours_Å": {"Cl81": "H82 1.28", "H82": "Cl81 1.28"}, "hirshfeld_charges_e": {"Cl81": -0.11, "H82": 0.11}, "homo_lumo_gap_eV": {"r²SCAN+rVV10": 7.79, "HSE06-D3(BJ)": 8.3}}, {"state": "the path's start", "is": "a minimum", "energy_eV": -0.15, "lengths_Å": {"Si49–Cl81": 5.25, "Si52–H82": 4.02, "Cl81–H82": 1.28, "Si49–Si52": 2.39}, "stiff_vibrations_per_cm": [2927], "bonded_neighbours_Å": {"Si49": "Cl73 2.06, Si48 2.33, Si41 2.36, Si52 2.39", "Si52": "Cl76 2.06, Si43 2.33, Si44 2.36, Si49 2.39", "Cl81": "H82 1.28", "H82": "Cl81 1.28"}, "hirshfeld_charges_e": {"Si49": 0.09, "Si52": 0.09, "Cl81": -0.12, "H82": 0.07}, "moments_muB": {"cell": 1.0}, "gap_eV": {"r²SCAN+rVV10": 0.0, "HSE06-D3(BJ)": 0.0}, "dipole_e_Å": -0.84}, {"state": "the saddle", "is": "a saddle", "energy_eV": 1.51, "lengths_Å": {"Si49–Cl81": 3.09, "Si52–H82": 1.74, "Cl81–H82": 1.81, "Si49–Si52": 2.93}, "angles_deg": {"H82–Cl81–Si49": 29, "Si52–Si49–Cl81": 62, "Cl81–H82–Si52": 121, "Si49–Si52–H82": 33}, "imaginary_wavenumber_per_cm": 695, "bonded_neighbours_Å": {"Si49": "H82 1.74, Cl73 2.04, Si48 2.34, Si41 2.34, Si52 2.93", "Si52": "H82 1.74, Cl76 2.04, Si43 2.34, Si44 2.34, Si49 2.93", "Cl81": "none", "H82": "Si49 1.74, Si52 1.74"}, "hirshfeld_charges_e": {"Si49": 0.15, "Si52": 0.15, "Cl81": -0.21, "H82": -0.04}, "moments_muB": {"cell": 1.0}, "gap_eV": {"r²SCAN+rVV10": 0.0, "HSE06-D3(BJ)": 0.0}, "dipole_e_Å": -0.8}, {"state": "the path's end", "is": "a minimum", "energy_eV": -0.02, "lengths_Å": {"Si49–Cl81": 2.07, "Si52–H82": 1.51, "Cl81–H82": 2.52, "Si49–Si52": 3.44}, "stiff_vibrations_per_cm": [2040], "bonded_neighbours_Å": {"Si49": "Cl81 2.07, Cl73 2.08, Si48 2.36, Si41 2.38", "Si52": "H82 1.51, Cl76 2.03, Si43 2.31, Si44 2.33", "Cl81": "Si49 2.07", "H82": "Si52 1.51"}, "hirshfeld_charges_e": {"Si49": 0.17, "Si52": 0.15, "Cl81": -0.08, "H82": -0.1}, "moments_muB": {"cell": 1.0}, "gap_eV": {"r²SCAN+rVV10": 0.0, "HSE06-D3(BJ)": 0.0}, "dipole_e_Å": -0.63}]}, "structures": {"about": "Positions in Å of the reacting groups and the atoms that hold them, with the vacuum along +z. The minima and saddles are r²SCAN+rVV10's. The slab is periodic in its plane, so two bonded atoms may be printed a cell apart.", "the path's start": "Si41 4.17 6.71 13.63; Si43 4.00 1.40 13.68; Si44 6.71 4.16 13.62; Si48 1.41 4.00 13.69; Si49 3.23 4.91 14.83; Si52 4.92 3.22 14.83; Cl73 2.79 5.47 16.77; Cl76 5.48 2.78 16.77; Cl81 2.82 2.78 19.62; H82 3.15 3.16 18.44", "the saddle": "Si41 4.22 6.74 13.60; Si43 3.97 1.38 13.76; Si44 6.74 4.22 13.60; Si48 1.38 3.97 13.76; Si49 3.07 5.14 14.87; Si52 5.14 3.07 14.87; Cl73 2.45 6.23 16.48; Cl76 6.24 2.45 16.47; Cl81 2.87 2.86 16.95; H82 3.79 3.79 15.70", "the path's end": "Si41 4.18 6.70 13.67; Si43 4.00 1.30 13.65; Si44 6.82 4.17 13.57; Si48 1.41 4.02 13.77; Si49 2.82 5.37 15.10; Si52 5.22 2.93 14.73; Cl73 1.72 7.01 15.74; Cl76 5.81 2.52 16.64; Cl81 3.28 4.68 16.99; H82 4.16 4.00 14.73"}, "notes_on_the_results": {"doubts": ["In the surface before the step, the path's start, the saddle and the path's end the slab has no gap over its k-points, as where a carrier spreads through it, so its total moment is only the one that was imposed. "]}, "run_times": ["r²SCAN+rVV10 relaxation in VASP, with the learned potential PET-MAD choosing the steps (80 atoms): 880 s on 16 vCPUs (Intel Xeon).", "r²SCAN+rVV10 single point in VASP, after a rough start in RPBE, 11 runs (80 to 82 atoms): 361 to 1,076 s each on 32 vCPUs (AMD EPYC, Intel Xeon).", "search for the step's paths with the learned potential PET-MAD and D3(BJ) (82 atoms): 2,760 s on 16 vCPUs (AMD EPYC).", "starts for a second search with the learned potential PET-MAD and D3(BJ) (82 atoms): 202 s on 8 vCPUs (AMD EPYC).", "searches for saddles and their ends with a learned potential, and not DFT (82 atoms): 59 s on one shared H100.", "single points on a second search's paths with the learned potential PET-MAD and D3(BJ) (82 atoms): 78 s on 4 vCPUs (AMD EPYC).", "r²SCAN+rVV10 relaxation in VASP, with the learned potential PET-MAD choosing the steps, 6 runs (80 to 82 atoms): 426 to 1,387 s each on 32 vCPUs (AMD EPYC, Intel Xeon).", "r²SCAN+rVV10 relaxation of a molecule in VASP, with the learned potential PET-MAD choosing the steps (2 atoms): 57 s on 8 vCPUs (AMD EPYC).", "r²SCAN+rVV10 single point of a molecule in VASP, after a rough start in RPBE (2 atoms): 91 s on 8 vCPUs (AMD EPYC).", "r²SCAN+rVV10 search for saddles and their ends in VASP, with the learned potential PET-MAD choosing the steps (82 atoms): 11,044 s on 32 vCPUs (Intel Xeon).", "search for the lowest product with the learned potential PET-MAD and D3(BJ) (82 atoms): 188 s on 16 vCPUs (AMD EPYC).", "first guesses at the step's saddles with the learned potential PET-MAD and D3(BJ) (82 atoms): 300 s on 16 vCPUs (AMD EPYC).", "relaxations with a learned potential, and not DFT (82 atoms): 33 s on one shared H100.", "checks of the proposed structures with the learned potential PET-MAD and D3(BJ) (82 atoms): 14 s on 8 vCPUs (AMD EPYC).", "r²SCAN+rVV10 relaxation in VASP, by BFGS steps (82 atoms): 1,935 s on 32 vCPUs (AMD EPYC).", "rev-vdW-DF2 single point in VASP, after a rough start in RPBE, 5 runs (80 to 82 atoms): 235 to 580 s each on 32 vCPUs (AMD EPYC, Intel Xeon).", "RPBE single point in VASP, after a rough start in RPBE, 5 runs (80 to 82 atoms): 174 to 702 s each on 32 vCPUs (AMD EPYC, Intel Xeon).", "HSE06-D3(BJ) single point in VASP, after a rough start in RPBE, 5 runs (80 to 82 atoms): 1,267 to 4,189 s each on 32 vCPUs (AMD EPYC).", "rev-vdW-DF2 single point of a molecule in VASP, after a rough start in RPBE (2 atoms): 48 s on 8 vCPUs (AMD EPYC).", "RPBE single point of a molecule in VASP, after a rough start in RPBE (2 atoms): 26 s on 8 vCPUs (AMD EPYC).", "HSE06-D3(BJ) single point of a molecule in VASP, after a rough start in RPBE (2 atoms): 37 s on 8 vCPUs (AMD EPYC).", "r²SCAN+rVV10 force constants by finite differences in VASP, 4 runs (80 to 82 atoms): 6,213 to 11,742 s each on 32 vCPUs (AMD EPYC).", "r²SCAN+rVV10 force constants by finite differences in VASP (2 atoms): 359 s on 8 vCPUs (AMD EPYC)."]}